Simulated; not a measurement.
{"fragment": "I2", "formula": "I2", "face": "θ-CuAl₂(101)", "about": "Part of a network of reactions for the thermal atomic layer deposition of CuAl2 on itself. The slab was cut from the crystal at rev-vdW-DF2's lattice (a = 6.044, c = 4.870 Å), and is 6.3 Å thick, with its lowest 42% of atoms held and Al and Cu outermost. In rev-vdW-DF2 its surface energy is 20% above that of the lowest face that was tried, (001), at chemical potentials midway between those of the film's equilibria with its two neighbouring solids. In rev-vdW-DF2's tests of this slab with Cl, CO and an adatom, a finer k-mesh than the energies' moved an energy of adsorption by up to 0.03 eV (2.5%), a wider cell (where the site was the same) by 0.01 eV (1.1%), and more held layers by 0.11 eV (10.4%), where the percentages are of those energies' mean size. By rev-vdW-DF2's static energies this ending would take up more Al even at the film's Al-poor limit, so a lone fragment here binds to a face that would probably be partly covered. The film is taken to be this form of the crystal, though it may grow in another, or be amorphous.", "method": "Plane-wave PAW DFT. rev-vdW-DF2 made the structures and vibrations, from starts that learned potentials proposed, and r²SCAN+rVV10, optB88-vdW and RPBE are single points on those structures. optB88-vdW is close kin to rev-vdW-DF2, so their agreement shows little, and RPBE has no dispersion, so it binds large fragments too weakly. A star marks what is adsorbed. Each fragment is alone in its cell on a clean face, where a film that grows is crowded and rough. Energies are electronic, with no zero-point energy unless they say so. The slab is Al48Cu24, with its lowest 30 atoms held, in a cell of 1.41 nm² by 25 Å, with a dipole correction. Its k-mesh is 2×2 shifted for structures and 3×3 shifted for energies, which are extrapolated from a Gaussian smearing of 0.2 eV. Each energy had a search for lower electronic states. rev-vdW-DF2's also tested for a magnet, and the other methods have spin only where it found one. Free molecules and solids were relaxed in rev-vdW-DF2 too, in cells and meshes of their own, and each method has one cutoff for them and the slab. Atoms count as bonded within 1.22 times the sum of their covalent radii plus 0.1 Å, and hollows of different stacking aren't told apart. Wavenumbers are with the slab held still, so by the reduced mass the stretch of a bond to one of its atoms is too low, by up to about half where that atom is much the lighter.", "search": "The learned potential PET-MAD relaxed 40 starts, which were made by docking it at random sites. It then tried 16 changes to the lowest. Another learned potential relaxed 48 more starts. DFT relaxed 2 of the proposed structures.", "known_errors": ["Against 9 binding energies of H, O and small molecules on Ru, Rh and Ir, derived from measurements, the mean absolute error was 0.33 eV (29% of the mean size) in rev-vdW-DF2, 0.49 (43%) in r²SCAN+rVV10, 0.33 (29%) in optB88-vdW and 0.29 (25%) in RPBE. In rev-vdW-DF2, all of them were too strong. RPBE's error is mostly that of NH₃ and two alkanes, which it binds too weakly or not at all. In rev-vdW-DF2, 7 differences between them of over 0.2 eV (0.61 on average) were 25% off, and 100% had the right sign. So rev-vdW-DF2 missed our pass mark (0.2 eV and 25%, with differences under 50% off and 85% right in sign). Trends between faces are barely tested. No measured case had a halogen, a precursor or a large ligand, or was on Mo or a compound.", "A random 75 early fragments were searched again, about three times as hard and from another seed. In rev-vdW-DF2 that found a state over 0.1 eV lower (3% of a mean formation energy) in 6 of them, by at most 0.8 eV. The larger ones among them had had about 50 to 65 starts on PET-MAD, where later ones have 112."], "first_starts_that_became_something_else_on_PET-MAD": {"2 I*": 37}, "outcome": "No minimum was found in which it stays whole. In rev-vdW-DF2 the lowest of its starts relaxed to 2 I*.", "run_times": ["a search for a fragment's poses with the learned potential PET-MAD (74 atoms): 192 s on 16 vCPUs (Intel Xeon).", "relaxations with a learned potential, and not DFT (74 atoms): 13 s on one shared H100.", "rev-vdW-DF2 relaxation of a slab, 3 runs (72 to 74 atoms): 53 to 510 s each on 16 vCPUs (AMD EPYC, Intel Xeon).", "rev-vdW-DF2 single point on a slab, with a search for lower electronic states, 2 runs (72 atoms): 18 to 295 s each on 16 vCPUs (AMD EPYC, Intel Xeon).", "r²SCAN+rVV10 single point on a slab, with a search for lower electronic states (72 atoms): 322 s on 16 vCPUs (Intel Xeon).", "optB88-vdW single point on a slab, with a search for lower electronic states (72 atoms): 32 s on 16 vCPUs (Intel Xeon).", "RPBE single point on a slab, with a search for lower electronic states (72 atoms): 27 s on 16 vCPUs (AMD EPYC)."]}